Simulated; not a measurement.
{"formula": "Ra2CdReO6", "space_group": "Fm-3m", "property": "refractive index and optical absorption", "method": {"name": "r²SCAN by independent particles, moved to HSE06's gap, without excitons, local fields, phonons or spin–orbit coupling", "program": "dft", "known_error": "In our test on PbTe, whose gap spin–orbit coupling nearly closes, this method falsely made it a solar cell of 28% efficiency."}, "notes": ["Spin–orbit coupling, which is left out, may change the gap and this spectrum.", "The onsets share the error of HSE06's gap. In our one test on a magnet of a 4d or 5d metal HSE06's gap was about 2 eV wider than the measured one, and in 44 magnetic insulators of 3d metals it missed by 0.7 eV on average.", "Coordinates of k are in the reciprocal axes of the conventional cell.", "The remaining notes are on the crystal's structure and ground state.", "Nearly all the compounds of Ra from which the hull is built are copies of like elements' compounds, so a missing competing phase is likelier than usual.", "The magnetic orders were compared without spin–orbit coupling, which is strong on Re, and can change which is lowest.", "r²SCAN can choose the wrong magnetic order, or give one to a crystal that really has none."], "caution": "Some of these results are doubtful; see the notes after them.", "values": {"refractive_index_at_long_wavelengths": 2.89, "electronic_permittivity": 8.45, "refractive_index_at_589_nm": 0.72, "abbe_number": null, "onset_of_direct_absorption_at_1_per_μm_eV": 1.37, "onset_above_band_gap_eV": 0.1, "onset_of_direct_absorption_at_10_per_μm_eV": 1.37, "direct_absorption_at_589_nm_per_μm": null, "efficiency_of_an_ideal_solar_cell_0.5_μm_thick_by_direct_absorption_percent": 18.4}, "structure": {"cell": {"a": 8.435}, "sites": [["Ra", "8c", 0.25, 0.25, 0.25], ["Cd", "4a", 0, 0, 0], ["Re", "4b", 0.5, 0.5, 0.5], ["O", "24e", 0.2718, 0, 0]], "relaxed_in": "r²SCAN", "starting_structure": "a guess, made by putting other elements into another crystal's structure, with its cell estimated from like compounds, by learned potentials and a fit to DFT's volumes"}, "ground_state": {"method": "r²SCAN", "program": "dft", "energy_above_hull_meV_per_atom": 0, "magnetic_order": "ferromagnetic"}, "notes_on_the_results": {"notes": ["Spin–orbit coupling takes much of r²SCAN's gap, so this spectrum, which lacks it, may be far from the real one.", "Every transition is moved up by 1.20 eV, which makes the least direct gap 1.37 eV, as in HSE06. The band gap in HSE06 is 1.26 eV, and without phonons nothing is absorbed between the two.", "The transition across r²SCAN's least direct gap, at a point near k = (0.53, 0.31, 0.31), is weak: its Kane energy 2|p|²/m is 0.07 eV, as a mean over polarisations. No transition at that point up to 3.0 eV higher has a mean Kane energy of 1 eV. But absorption is strong just above that gap, so the transition across the least direct gap doesn't describe the edge.", "Up to 8 eV, the mean ε₂, smoothed by 0.1 eV, has peaks of 25 at 1.5 eV, 6.8 at 5.3 eV and 3.3 at 6.9 eV.", "Light of 589 nm lies above the direct gap, so the index there is the real part of a complex one, which we haven't tested and which can change fast with the wavelength. The mean index rises by 1.4884 from 656 to 486 nm, for an Abbe number of -0.2, which doesn't count, since the crystal absorbs at or near those wavelengths.", "The mean indices, the absorption, its onsets and the efficiency are from n and k averaged over the three principal polarisations, whose permittivities are the eigenvalues of the complex tensor. The electronic permittivity is the mean of those eigenvalues in the static limit, and so needn't be the mean index squared. At 589 nm the three polarisations have indices of 0.01, 1.07 and 1.07, and coefficients 4πk/λ of 25, 0.13 and 0.13 per μm. Where the polarisations differ much, a real film or powder can be far from their mean, depending on its grains' size and orientation. For the first polarisation, ε₁ is negative, and a flat face would reflect 99% of the light, so the coefficient says how fast light dies away inside the crystal, and not how much of a beam is absorbed. No mean absorption is given at that wavelength, since at least one polarisation both absorbs and has a negative ε₁, with a reflectance of over 90%, so its coefficient is no fair measure of its absorption. Strong transitions at lower photon energies push at least one polarisation's ε₁ near or below zero there. Local fields and those transitions' lifetimes would move and weaken that resonance, so the values at this wavelength are only rough.", "Sunlight (AM1.5G) offers 37.0 mA/cm² above the band gap of 1.26 eV, of which a film 500 nm thick on a mirror, with no reflection at its front, absorbs 21.0 by direct transitions. With only the radiative loss of a perfect absorber with that gap, a film's efficiency would be 18.4%. That is as uncertain as the absorption near the edge.", "At photon energies where a polarisation has a negative ε₁ and an ε₂ under 0.05, it reflects light and hardly absorbs it, so its k counts as zero in the absorption, the onsets and the efficiency. That holds for a uniform film, and for these smeared lines, which have no far tails. Lines with tails could absorb much of that light, and so could a film of very fine grains, unless all three ε₁ are negative. Counting that k would raise the efficiency from 18.4 to 21.2%.", "The shift exceeds the gap that it corrects, so the strength of the absorption near the edge is uncertain. Where that absorption is strong, the index is uncertain too, even at long wavelengths. In a magnet one shift for all transitions is crude, and those within an ion's own shell, which colour many such crystals, are missing. Its magnetic order, with its orbitals, has less symmetry than the given structure, and so adds to any difference between polarisations. Domains, or warmth, would average that part out. If p, d or f levels of Re form a band edge, spin–orbit coupling mixes them, which can brighten a weak or forbidden transition, though not one that parity forbids.", "The order of its orbitals, or a slight distortion, splits polarisations that the given structure makes alike, so the spread of the onsets is unsure, and the birefringence may owe something to that order.", "HSE06 can hold up moments and open a false gap in a compound of a 4d or 5d metal that is really a metal, as many ruthenates and molybdates are.", "The remaining notes are on the crystal's structure and ground state.", "A distortion to a lower symmetry strains the crystal by up to 0.4% and shifts atoms by up to 0.02 Å, which is averaged out in the structure that is given.", "Without a U, the gap in r²SCAN of a compound with moments on an open d shell can be several times too narrow."]}, "run_times": {"this_property": ["HSE06 single point with band energies (10 atoms, 4×4×4 k-mesh, bands at 2 k-points, spin-polarised): 45 s on 16 vCPUs (Intel Xeon).", "r²SCAN single point with independent-particle optics, 2 runs (10 atoms, 676 k-points, spin-polarised): 60 s (1 k-point for the optics, 28 empty bands) and 19 min (47 empty bands, k·p interpolation between the k-points) on 16 vCPUs.", "Together these used 5.4 vCPU-hours."]}}